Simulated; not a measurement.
{"formula": "Ca2AlSi", "space_group": "P2_1/m", "property": "relaxed structure and formation energy", "method": {"name": "r²SCAN", "program": "dft", "known_error": "On alloys and other crystals with few anions or none in our tests, it missed measured formation enthalpies by 0.05 eV per atom and volumes by 1.5% on average. Its competing phases and elements may have used any of our builds. Put on one zero, their energies agreed within 0.13 meV per atom in nine of ten, but about one magnetic run in fifty ended in another state."}, "notes": ["A learned potential took the relaxation's first steps, and DFT finished it. No distortion of lower symmetry was looked for, except any that an order of spins or orbitals brings, so the crystal may be unstable against one.", "The hull is built from a list of measured and predicted phases of these elements, in the same method. Most of those were relaxed by a learned potential and then loosely by DFT, which in a few left the potential's cell as it was.", "The states at the Fermi level are averaged over about 0.1 eV.", "A label such as Ca1 counts that element's sites, in the structure's order.", "The formation energy is relative to fcc Ca, fcc Al and diamond Si."], "structure": {"cell": {"a": 6.028, "b": 4.122, "c": 8.786, "beta": 106.98}, "sites": [["Ca", "2e", 0.2007, 0.25, 0.423], ["Ca", "2e", 0.7202, 0.25, 0.9345], ["Al", "2e", 0.6465, 0.25, 0.2816], ["Si", "2e", 0.1552, 0.25, 0.7842]], "relaxed_in": "r²SCAN", "before_relaxation": {"source": "a calculated one from the Alexandria database", "space_group": "P2_1/m", "cell": {"a": 6.031, "b": 4.126, "c": 8.784, "beta": 107.17}, "sites": [["Ca", "2e", 0.2014, 0.25, 0.423], ["Ca", "2e", 0.7209, 0.25, 0.9348], ["Al", "2e", 0.6457, 0.25, 0.2824], ["Si", "2e", 0.1549, 0.25, 0.7844]]}}, "values": {"formation_energy_eV_per_atom": -0.459, "energy_above_hull_meV_per_atom": 35, "cohesive_energy_eV_per_atom": 3.57, "band_gap_eV": 0.0, "states_at_fermi_level_per_eV_per_atom": 0.41, "unenhanced_sommerfeld_coefficient_mJ_per_K2_per_mol_of_atoms": 0.96, "density_g_per_cm3": 2.15, "volume_Å3_per_atom": 26.1, "magnetic_order": "none", "dimensions_of_bonding": 3, "is_polar": false, "nearest_neighbours_Å": {"Al–Si": 2.53, "Ca–Si": 3.14}, "neighbours": {"Ca1": "3 Si (2 at 3.14 and 1 at 3.26 Å), 4 Al (1 at 3.21, 2 at 3.23 and 1 at 3.27 Å) and 8 Ca at 3.72 to 4.12 Å", "Ca2": "4 Si (2 at 3.14, 1 at 3.26 and 1 at 3.27 Å), 3 Al at 3.21 Å and 6 Ca (2 at 3.80, 2 at 3.83 and 2 at 3.90 Å)", "Al": "2 Si at 2.53 Å (109° apart) and 7 Ca (4 at 3.21, 2 at 3.23 and 1 at 3.27 Å)", "Si": "2 Al at 2.53 Å (109° apart) and 7 Ca (4 at 3.14, 2 at 3.26 and 1 at 3.27 Å)"}, "lowest_mixture_of_other_formulas": [{"formula": "Ca5Si3", "space_group": "I4/mcm", "share_of_atoms": 0.5, "formation_energy_eV_per_atom": -0.564, "structure_is_from": "the Materials Project"}, {"formula": "CaAl2", "space_group": "Fd-3m", "share_of_atoms": 0.375, "formation_energy_eV_per_atom": -0.363, "structure_is_from": "the Materials Project"}, {"formula": "CaSi", "space_group": "Cmcm", "share_of_atoms": 0.125, "formation_energy_eV_per_atom": -0.609, "structure_is_from": "the Materials Project"}], "energy_above_that_mixture_meV_per_atom": 35}, "notes_on_the_results": {"notes": ["Another structure of this formula, one built by analogy with a form of Ca₂GaSi, in space group Amm2, lies 14 meV per atom below the crystal. That structure has a formation energy of −0.473 eV per atom and 26.0 Å³ per atom, and is listed with 4 atoms in its primitive cell. On its own mesh of k-points, that structure's gap is zero in r²SCAN.", "No lower state came from starting with parallel or opposed spins."]}, "run_times": {"relaxation_and_ground_state": ["The learned potential PET-MAD, first guess at the structure, which DFT may not use (8 atoms): 14 s on 4 vCPUs (AMD EPYC).", "r²SCAN single point, 8 runs (8 atoms): from 11 s (168 k-points, light settings) to 43 s (150 k-points, spin-polarised, light settings) on 4 vCPUs (Intel Xeon), summing to 3.5 min.", "r²SCAN single point, 3 runs: from 9 s (8 atoms, 420 k-points) to 17 s (16 atoms, 84 k-points, spin-polarised, light settings) on 16 vCPUs (Intel Xeon), summing to 35 s.", "r²SCAN relaxation (8 atoms, 200 k-points, 6 steps): 9 s on 16 vCPUs (Intel Xeon).", "r²SCAN single point with band energies (8 atoms, 240 k-points, bands at 306 k-points): 11 s on 16 vCPUs (Intel Xeon).", "Together these used 30 vCPU-minutes."]}}